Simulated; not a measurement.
{"formula": "Cu3VO6", "space_group": "Cmc2_1", "property": "lattice thermal conductivity", "of": {"temperature_K": 300}, "method": {"name": "the phonons' Boltzmann equation with three-phonon, four-phonon and isotope scattering but none by spins, and wave-like tunnelling between branches, on forces from r²SCAN", "program": "The DFT code, and phono3py 4.13, with our own scripts for the force constants, the four-phonon rates and the isotopes' scattering", "known_error": "In our test of r²SCAN near 300 K on 44 crystals that are bonded in three dimensions, it lay typically 13% above single crystals' measured values and 50% above polycrystals', and one in ten was off by a factor of 2. None of those was a metal or a magnet, or held hydrogen. Our first tests had four-phonon rates from the quartic constants alone. With this record's method, on r²SCAN's or r²SCAN+rVV10's forces from the DFT code, 68 crystals' conductivities near 300 K lay a median of 12% above their measured values, and missed them by a factor of 1.3 on average. Most of those have no molecular ion."}, "notes": ["The crystal is taken as perfectly ordered, and any mixing of its elements on one kind of site, as in a solid solution, would usually lower the conductivity, and greatly if their masses differ widely.", "The conductivity is a mean over directions, for the perfect lattice as it is at 0 K, whether or not that survives to this temperature.", "The force constants were fitted to the forces in 36 randomly displaced supercells, with Born charges found by perturbation theory with PBEsol+U, on the crystal as relaxed in that, with a U of 7 eV on Cu and 2.4 eV on V.", "The forces are those of the antiferromagnetic state that was calculated, at 0 K. Heat that the spins carry is left out, and so is their scattering of phonons. That scattering would lower the lattice's part, above all where the spins are disordered. In our test at 300 K, MnF₂, MnO and MnTe, and NiO and Fe₂O₃ with a U, came out at 0.7 to 1.4 times their measured conductivities, but Cr₂O₃ at 3.4 times.", "The strongest bonds set the cubic forces' share, which says little of a loosely held atom.", "The carriers' medians are weighted by the heat that each mode carries, and that of the free path needn't be the product of the other two. These medians follow whichever modes still carry the heat, so more scattering can raise them.", "The carriers' speed along a direction is only its part that way, and the figures that name no direction are of the mean.", "Branches are counted from the lowest at each wavevector.", "The phonons' mesh has 270 wavevectors, and a listed mode's share of the heat is that of all its equivalent wavevectors together. The modes nearest Γ also stand for the longer waves that the mesh misses, so their shares, and those of the lowest frequencies, depend on the mesh. The four-phonon rates are sampled at random, so the lifetime and share of a mode that is scattered mostly that way can be far off.", "Tunnelling between branches is in the conductivity, and is left out of the shares of the heat and of the medians.", "An element's sites are numbered in the order in which the structure lists them.", "The heat capacity and the diffusivity too are the vibrations' alone.", "Wavevectors q are in the reciprocal axes of the conventional cell. After ≡ comes the shortest equivalent one.", "The remaining notes are on the crystal's structure and ground state.", "r²SCAN can choose the wrong magnetic order, or give one to a crystal that really has none."], "caution": "The crystal's structure or ground state is in some doubt; see the notes after the results.", "structure": {"cell": {"a": 7.934, "b": 11.853, "c": 5.303}, "sites": [["Cu", "4a", 0, 0.0074, 0], ["Cu", "8b", 0.181, 0.3916, 0.13], ["V", "4a", 0, 0.3018, 0.5988], ["O", "4a", 0, 0.3374, 0.9235], ["O", "4a", 0, 0.4192, 0.3877], ["O", "8b", 0.1581, 0.0036, 0.7493], ["O", "8b", 0.1693, 0.2247, 0.5321]], "relaxed_in": "r²SCAN", "starting_structure": "a calculated one from the Alexandria database"}, "values": {"conductivity_W_per_m_K": 2.3, "conductivity_by_axis_W_per_m_K": {"a": 2.1, "b": 1.0, "c": 3.6}, "isotopically_pure_conductivity_W_per_m_K": 2.3, "conductivity_in_100_nm_grains_W_per_m_K": 2.0, "conductivity_by_axis_within_one_100_nm_grain_W_per_m_K": {"a": 1.9, "b": 0.83, "c": 3.2}, "frequency_below_which_heat_is_carried_in_100_nm_grains_cm-1": {"50%": 92, "90%": 259}, "percent_of_heat_by_the_lowest_three_branches_in_100_nm_grains": 30, "lattice_thermal_diffusivity_mm2_per_s": 0.91, "isochoric_heat_capacity_MJ_per_m3_K": 2.5, "heat_carriers": {"median_free_path_nm": null, "median_speed_km_per_s": 2.1, "median_lifetime_ps": null, "percent_of_heat_capacity_that_carries_half_the_heat": null}, "heat_carriers_along_the_best_direction": {"median_speed_km_per_s": 2.2, "median_lifetime_ps": null, "percent_of_heat_capacity_that_carries_half_the_heat": null}, "heat_carriers_along_the_worst_direction": {"median_speed_km_per_s": 1.8, "median_lifetime_ps": null, "percent_of_heat_capacity_that_carries_half_the_heat": null}, "frequency_below_which_heat_is_carried_cm-1": {"50%": 87, "90%": 256}, "percent_of_heat_by_frequency_cm-1": {"0 to 50": 34, "50 to 100": 25, "100 to 150": 18, "150 to 200": 6, "200 to 250": 5, "250 to 300": 6, "300 to 350": 1, "350 to 400": 1, "over 400": 4}, "percent_of_heat_by_branch": {"1": 12, "2": 17, "3": 8, "4": 3, "5": 3, "6": 3, "7 to 60": 53}, "modes_that_carry_the_most_heat": [{"branch": 2, "at": "q = (0, 0, 1/9)", "equivalent_wavevectors": 2, "frequency_cm-1": 20, "speed_km_per_s": 3.0, "lifetime_ps": null, "percent_of_heat": null}, {"branch": 2, "at": "q = (1/5, 0, 0)", "equivalent_wavevectors": 2, "frequency_cm-1": 23, "speed_km_per_s": 2.7, "lifetime_ps": null, "percent_of_heat": null}, {"branch": 3, "at": "q = (0, 1/3, 0)", "equivalent_wavevectors": 2, "frequency_cm-1": 34, "speed_km_per_s": 3.3, "lifetime_ps": null, "percent_of_heat": null}, {"branch": 3, "at": "q = (0, 0, 1/9)", "equivalent_wavevectors": 2, "frequency_cm-1": 40, "speed_km_per_s": 5.2, "lifetime_ps": null, "percent_of_heat": null}, {"branch": 2, "at": "q = (0, 1/3, 1/9)", "equivalent_wavevectors": 4, "frequency_cm-1": 33, "speed_km_per_s": 2.5, "lifetime_ps": null, "percent_of_heat": null}, {"branch": 2, "at": "q = (1/5, 1/3, 0)", "equivalent_wavevectors": 4, "frequency_cm-1": 33, "speed_km_per_s": 2.3, "lifetime_ps": null, "percent_of_heat": null}, {"branch": 1, "at": "q = (1/5, 1/3, 1/9)", "equivalent_wavevectors": 8, "frequency_cm-1": 35, "speed_km_per_s": 2.1, "lifetime_ps": null, "percent_of_heat": null}, {"branch": 3, "at": "q = (0, 1/3, 1/9)", "equivalent_wavevectors": 4, "frequency_cm-1": 46, "speed_km_per_s": 4.4, "lifetime_ps": null, "percent_of_heat": null}], "heat_capacity_weighted_anharmonic_linewidth_percent_of_frequency": 3.7, "cubic_forces_at_classical_thermal_displacements_percent_of_harmonic": 17, "four_phonon_percent_of_heat_carrying_phonons_scattering": 24, "tunnelling_percent_of_conductivity": 18}, "ground_state": {"method": "r²SCAN", "program": "dft", "energy_above_hull_meV_per_atom": 64, "magnetic_order": "antiferromagnetic"}, "notes_on_the_results": {"notes": ["The isotopes' scattering is by Tamura's formula, with each atom's density of modes from our own sum over 16,666 wavevectors, in place of phono3py's widths.", "The four-phonon rates are our own sum of the golden rule. Beside the quartic constants, their amplitude has the cubic ones in second order, which cancel much of the quartic term where stiff bonds swing.", "Resonances, which the three-phonon rates already count, are subtracted from the four-phonon ones, and a rate that then falls below zero is set to zero.", "The conductivity along b may not be converged, since the mesh of phonons has no more wavevectors along b than the coarser one that checks it.", "In a piezoelectric crystal single modes' lifetimes are sensitive to the dynamical quadrupoles, which are left out. So the listed modes have no lifetimes or shares of the heat, and only the speed is given for the carriers.", "The conductivity would be 39% higher without four-phonon scattering, and 1% lower in the relaxation-time approximation.", "Our own correction for the longest sound waves, which phono3py's mesh samples poorly, gives 9% of the conductivity.", "The grains' walls are taken to scatter every phonon. The conductivity in grains includes 0.41 W/(m K) of tunnelling, which was calculated again with the walls' scattering added to the modes' widths. The values by axis within one grain include tunnelling.", "Tunnelling isn't calculated again for the mean values without four-phonon scattering and with one isotope of each element, but is held at 0.41 W/(m K).", "By the fitted force constants, the lowest optical mode at Γ is 53 cm⁻¹, with 63% of its kinetic energy on O (56% on O4) and 35% on Cu (34% on Cu2); and the lowest mode of the waves that double the cell, at the zone-boundary point q = (1, 0, 0) ≡ (0, 1, 0), is 32 cm⁻¹, with 64% of its kinetic energy on O (52% on O4), 19% on Cu (19% on Cu2) and 17% on V. Under 40 cm⁻¹ the fit can be off by tens of cm⁻¹, and can hide a weak instability. A mode can be low because its atoms are heavy, so these shares needn't show which atom is held most loosely.", "A separate calculation of its harmonic spectrum, by frozen waves, found no imaginary mode at its own wavevectors.", "The remaining notes are on the crystal's structure and ground state.", "Without a U, the gap in r²SCAN of a compound with moments on an open d shell can be several times too narrow."]}, "run_times": {"this_property": ["Drawing of randomly displaced supercells: 3 s on 4 vCPUs (AMD EPYC).", "r²SCAN single point, 40 runs (spin-polarised): from 58 s (160 atoms, 3 k-points) to 4.9 min (200 atoms, 2×2×2 k-mesh) on 16 vCPUs (AMD EPYC), summing to 73 min.", "PBEsol+U single point, 4 runs (40 atoms, spin-polarised): from 33 s (24 k-points) to 4.4 min (96 k-points) on 4 vCPUs, summing to 9.9 min.", "PBEsol+U search for the lowest filling of the orbitals (40 atoms, 6 k-points, spin-polarised, light settings): 5.5 min on 4 vCPUs (Intel Xeon Platinum 8488C).", "PBEsol+U relaxation (40 atoms, 36 k-points, spin-polarised, 7 steps): 2.1 min on 4 vCPUs (Intel Xeon 6975P-C).", "PBEsol+U single point with band energies (40 atoms, 96 k-points, bands at 85 k-points, spin-polarised): 2.4 min on 16 vCPUs (Intel Xeon 6975P-C).", "PBEsol+U single point with band energies, 2 runs (40 atoms, 96 k-points, spin-polarised): 5.1 min (bands at 17 k-points) and 6.2 min (bands at 36 k-points) on 4 vCPUs (Intel Xeon).", "PBEsol+U DFPT permittivity and Born charges with their ground state (40 atoms, 48 k-points, further k-points of its own for the field's response, spin-polarised): 4.5 min on 16 vCPUs (AMD EPYC).", "phono3py and our own script, phonon Boltzmann transport with three-phonon scattering and randomly sampled four-phonon processes, after a fit of force constants to given forces (20 atoms, 270 three-phonon q-points): 12 min on 16 vCPUs (AMD EPYC).", "Together these used 26 vCPU-hours."]}}